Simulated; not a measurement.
{"formula": "LaMgCrSnO6", "space_group": "Pc", "property": "effective masses", "method": {"name": "r²SCAN+U without spin–orbit coupling or phonons, as the bare bands' conductivity masses, averaged over each edge's carriers at 300 K", "program": "The DFT code and BoltzTraP2 26.3.1"}, "notes": ["A carrier's mass is the harmonic mean over directions.", "The distance to the next band is the least at one k-point, among the states within 0.1 eV of the edge.", "A density-of-states mass is that of one band with both spins which would hold as many carriers.", "The moments are held in their order, which a real crystal may have lost at 300 K. Another order, even of nearly the same energy, can halve or double a heavy mass.", "These masses can depend strongly on the U, and with the same U two codes differed by a quarter in one of our tests. Real carriers in such a crystal may hop as small polarons, which are left out.", "The remaining notes are on the crystal's structure and ground state.", "In our tests on oxides, the gap in r²SCAN with a U missed measured ones by 0.5 eV on average, and was about as often too wide as too narrow.", "r²SCAN+U can choose the wrong magnetic order, or give one to a crystal that really has none."], "caution": "Some of these results are doubtful; see the notes after them.", "structure": {"cell": {"a": 5.387, "b": 5.569, "c": 9.408, "beta": 124.41}, "sites": [["La", "2a", 0, 0.2139, 0], ["Mg", "2a", 0.4596, 0.3095, 0.5002], ["Cr", "2a", 0.2392, 0.2512, 0.7489], ["Sn", "2a", 0.7409, 0.2491, 0.2526], ["O", "2a", 0.0301, 0.4744, 0.8101], ["O", "2a", 0.1163, 0.0524, 0.3125], ["O", "2a", 0.3989, 0.4826, 0.187], ["O", "2a", 0.4849, 0.0584, 0.6874], ["O", "2a", 0.5736, 0.3038, 0.9952], ["O", "2a", 0.8531, 0.2242, 0.5032]], "relaxed_in": "r²SCAN+U (U = 1 eV on Cr)", "starting_structure": "a calculated one from the Alexandria database"}, "values": {"electron_mass_mₑ": 1.5, "electron_masses_by_direction_mₑ": {"along b": 1.2, "at 8° from c": 1.6, "at 8° from the normal to the bc plane": 1.7}, "electron_density_of_states_mass_mₑ": 1.7, "effective_density_of_conduction_states_at_300_K_per_cm3": 5.6e+19, "conduction_bottom_at": "Γ", "distance_to_the_next_conduction_band_of_its_spin_eV": 0.0, "distance_to_the_conduction_bottom_of_the_other_spin_eV": 0.44, "hole_mass_mₑ": 3.3, "hole_masses_by_direction_mₑ": {"at 23° from the normal to the bc plane": 3.0, "along b": 3.0, "at 3° from [10−1]": 4.0}, "hole_density_of_states_mass_mₑ": 2.4, "effective_density_of_valence_states_at_300_K_per_cm3": 9.6e+19, "valence_top_at": "Γ", "distance_to_the_next_valence_band_of_its_spin_eV": 0.0, "distance_to_the_valence_top_of_the_other_spin_eV": 1.23}, "ground_state": {"method": "r²SCAN+U", "program": "dft", "energy_above_hull_meV_per_atom": 136, "magnetic_order": "ferromagnetic", "kind_of_order_is_decided_in_this_method": false}, "notes_on_the_results": {"notes": ["The remaining notes are on the crystal's structure and ground state.", "The magnetic order is undecided, since the lowest states are too close to rank with confidence.", "The gap depends on the order: in r²SCAN+U and on the same k-points, another state, with opposed spins and no net moment, has a gap that is 0.26 eV wider."], "on_the_method": {"known_error": "We have no test on magnets or on bands as narrow as its holes', whose masses depend strongly on the functional and the U, and whose real carriers often hop as small polarons."}}, "run_times": {"this_property": ["r²SCAN+U single point with band energies, 5 runs (20 atoms, 192 k-points, spin-polarised): from 38 s (bands at 74 k-points) to 1.8 min (bands at 320 k-points) on 16 vCPUs (AMD EPYC), summing to 6.8 min.", "BoltzTraP2, band interpolation and Boltzmann transport (20 atoms, 8 bands, 584 irreducible k-points): 7 s on 4 vCPUs (AMD EPYC).", "Together these used 1.8 vCPU-hours."]}}